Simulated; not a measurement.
{"formula": "UICl3", "space_group": "C2/m", "property": "relaxed structure and formation energy", "method": {"name": "r²SCAN+rVV10", "program": "dft", "known_error": "On compounds of Pa to Cm in our tests, with or without rVV10, it missed over 50 measured formation enthalpies by 0.07 to 0.08 eV per atom and 147 volumes by 2.2% on average. Its competing phases and elements may have used any of our builds. Put on one zero, their energies agreed within 0.13 meV per atom in nine of ten, but about one magnetic run in fifty ended in another state."}, "notes": ["A learned potential took the relaxation's first steps, and DFT finished it. No distortion of lower symmetry was looked for, except any that an order of spins or orbitals brings, so the crystal may be unstable against one.", "In our tests the cohesive energies of Th to Cm missed by up to 1 eV per atom.", "A label such as Cl1 counts that element's sites, in the structure's order.", "The formation energy is relative to α-U, solid I₂ and Cl₂ molecules.", "A partly filled 5f shell has several states in r²SCAN, and a calculation can end in one that is up to 0.1 eV per atom above the lowest, with another gap and another ranking of the magnetic orders. In our tests against measurement, r²SCAN bound uranium's fluorides and chlorides too strongly, by 0.06 to 0.24 eV per atom, and most at its highest valences.", "The moments on uranium are the spins alone, without the orbital moment, which opposes the spin and is usually as large or larger. The real moments on uranium, and their order, may be quite different, or they may vanish.", "Uranium has no stable isotope, so this crystal is radioactive.", "The calculation leaves out spin–orbit coupling, which may narrow its gap.", "r²SCAN+rVV10 can choose the wrong magnetic order, or give one to a crystal that really has none."], "caution": "Some of these results are doubtful; see the notes after them.", "values": {"formation_energy_eV_per_atom": -1.916, "cohesive_energy_eV_per_atom": 4.2, "band_gap_eV": 0.88, "gap_is_direct": false, "least_direct_gap_eV": 0.91, "density_g_per_cm3": 4.77, "volume_Å3_per_atom": 32.8, "magnetic_order": "antiferromagnetic", "kind_of_order_is_decided_in_this_method": false, "net_moment_μB_per_formula_unit": 0.0, "dimensions_of_bonding": 2, "is_polar": false, "nearest_neighbours_Å": {"U–Cl": 2.65, "U–I": 2.89}, "neighbours": {"U": "6 Cl at 2.65 to 2.87 Å and 1 I at 2.89 Å [UCl₆I pentagonal bipyramid]", "I": "1 U at 2.89 Å", "Cl1": "2 U at 2.65 and 2.87 Å (103° apart)", "Cl2": "2 U at 2.71 and 2.76 Å (108° apart)"}}, "measured": ["Measured on UICl3 (phase not stated): formation enthalpy -219.9 kcal/mol (298 K).", "Measured on UICl3 (phase not stated): formation enthalpy -1.907 eV/atom (298 K).", "Measured on UICl3 (phase not stated): formation enthalpy -219.9 kcal/mol, or -1.907 eV/atom (298 K)."], "structure": {"cell": {"a": 10.691, "b": 8.349, "c": 7.367, "beta": 94}, "sites": [["U", "4i", 0.1949, 0, 0.4403], ["I", "4i", 0.3299, 0, 0.1144], ["Cl", "4i", 0.056, 0, 0.7249], ["Cl", "8j", 0.1348, 0.3088, 0.3622]], "relaxed_in": "r²SCAN+rVV10", "before_relaxation": {"source": "a calculated one, made by putting other elements into a structure from the Materials Project or the Crystallography Open Database and relaxing it with the learned potential PET-OMat", "space_group": "C2/m", "cell": {"a": 10.981, "b": 8.424, "c": 8.716, "beta": 92.3}, "sites": [["U", "4i", 0.1933, 0, 0.4542], ["I", "4i", 0.3222, 0, 0.1714], ["Cl", "4i", 0.0454, 0, 0.6894], ["Cl", "8j", 0.1401, 0.3103, 0.3881]]}}, "notes_on_the_results": {"notes": ["The crystal's relaxation moved far from the starting structure.", "Through its 1 I and 6 Cl, U shares edges with 3 U.", "The strongest bonds, judged by their lengths, form layers, and the shortest contact between those is I–Cl at 3.90 Å.", "No energy above the hull was calculated in this method.", "The magnetic order is undecided, since the lowest states are too close to rank with confidence.", "The gap depends on the order: in r²SCAN+rVV10 and on the same k-points, another state, with a net moment of 2.0 μB per formula unit, has a gap that is 0.05 eV narrower.", "Its gap is called direct or indirect in the zone of the magnetic cell, which is twice as large as the crystal's primitive cell and folds its bands. r²SCAN puts the filled 5f levels of uranium too high and the empty ones too low, so the real gap may be much wider than r²SCAN's, as it was by 1.5 to 2 eV in our tests of three dioxides.", "The f electrons can settle in several states here, and a plain start needn't reach the lowest. So after a first relaxation and search of the magnetic orders, the DFT code searched for it, on coarse settings and with no symmetry imposed. The r²SCAN+rVV10 structure and order were then found again, starting from that search's orbitals. A lower state may still exist, as in a larger cell. Each search of the orbitals was also tried with a negligible U, of 10⁻⁶ eV, which can change where it ends. The crystal isn't compared with competing phases, since their orbitals weren't searched in that way. The ground state wasn't run with spin–orbit coupling, since such a run can't be started from chosen orbitals here."]}, "run_times": {"relaxation_and_ground_state": ["r²SCAN+rVV10 single point, 8 runs (10 atoms): from 6 s (36 k-points, light settings) to 15 s (30 k-points, spin-polarised) on 4 vCPUs (AMD EPYC), summing to 79 s.", "r²SCAN+rVV10 single point, 18 runs (spin-polarised): from 8 s (10 atoms, 48 k-points, light settings) to 49 s (20 atoms, 24 k-points, light settings) on 16 vCPUs (Intel Xeon), summing to 6.1 min.", "r²SCAN+rVV10 relaxation, with its SCF unconverged (10 atoms, 48 k-points, spin-polarised, 9 steps): 5.6 min on 16 vCPUs (Intel Xeon).", "r²SCAN+rVV10 relaxation, 7 runs (spin-polarised): from 80 s (10 atoms, 147 k-points, 2 steps) to 20 min (10 atoms, 48 k-points, 12 steps) on 16 vCPUs (Intel Xeon), summing to 42 min.", "r²SCAN+rVV10 relaxation, 2 runs (10 atoms, spin-polarised): 5.6 min (60 k-points, 8 steps) and 5.9 min (144 k-points, 2 steps) on 4 vCPUs (Intel Xeon).", "r²SCAN+rVV10 search for the lowest filling of the orbitals, 2 runs (10 atoms, 8 k-points, spin-polarised, light settings): 78 s to 3.4 min each on 8 vCPUs (Intel Xeon).", "r²SCAN+rVV10 search for the lowest filling of the orbitals, 4 runs (spin-polarised, light settings): from 67 s to 11 min (both of those: 10 atoms, 8 k-points) on 4 vCPUs (Intel Xeon), summing to 28 min.", "r²SCAN+rVV10 single point (10 atoms, 60 k-points, spin-polarised): 97 s on 8 vCPUs (Intel Xeon).", "r²SCAN+rVV10 single point, 21 runs: from 50 s (10 atoms, 48 k-points, spin-polarised, light settings) to 7.5 min (10 atoms, 144 k-points, spin-polarised) on 4 vCPUs (Intel Xeon), summing to 63 min.", "r²SCAN+rVV10 single point with band energies, 2 runs (20 atoms, 72 k-points, spin-polarised): 2.4 min (bands at 32 k-points) and 5.9 min (bands at 74 k-points) on 16 vCPUs (Intel Xeon).", "r²SCAN+rVV10 single point with band energies (20 atoms, 72 k-points, bands at 15 k-points, spin-polarised): 9.2 min on 4 vCPUs (Intel Xeon).", "Together these used 25 vCPU-hours."]}}